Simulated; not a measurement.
{"formula": "GdGaF6", "space_group": "R-3", "property": "electric field gradients and quadrupole couplings", "method": {"name": "r²SCAN", "program": "dft", "known_error": "In our tests on 74 crystals, none a known magnet or with a U, 83 quadrupole couplings lay typically 10% from the measured ones, but small ones can be far off, and in four salts with nearly degenerate d orbitals Fe's Mössbauer splittings were mostly 1.6 to 3 times too large."}, "notes": ["The gradients are for atoms at rest. Vzz is the tensor's principal value of largest size. A coupling is the size of eQVzz/h, for the isotope's tabulated quadrupole moment Q (Stone, IAEA, INDC(NDS)-0833, 2021).", "Spin–orbit coupling is left out, which can move the gradients at and beside Gd. In our tests it moved some heavy elements' by next to nothing, and Bi's in Bi₂Se₃ by over half.", "The gradient at Gd is less sure than the known error says: in our tests on three metals, Gd's was 0.4 to 1.6 times the measured one.", "The gradients are those of the magnetic state, whose order, uneven filling of the orbitals or slight distortion can give a site a gradient or an asymmetry that the structure's symmetry forbids. Where it makes a site's atoms differ, the largest is given. An NQR line leaves out the hyperfine field of that order, which would split it.", "The remaining notes are on the crystal's structure and ground state.", "The gap of a halide in r²SCAN is typically 25 to 35% too narrow, by our tests.", "r²SCAN can choose the wrong magnetic order, or give one to a crystal that really has none."], "caution": "The crystal's structure or ground state is in some doubt; see the notes after the results.", "values": {"sites": {"Gd": {"Vzz_1e21_V_per_m2": -1.87, "asymmetry": 0.0, "isotope": "155Gd", "quadrupole_coupling_size_MHz": 57.5, "highest_NQR_line_MHz": 28.7}, "Ga": {"Vzz_1e21_V_per_m2": -0.32, "asymmetry": 0.0, "Vzz_axis": "along c", "isotope": "69Ga", "quadrupole_coupling_size_MHz": 1.32, "highest_NQR_line_MHz": 0.658}, "F": {"Vzz_1e21_V_per_m2": 9.54, "asymmetry": 0.11}}}, "structure": {"cell": {"a": 5.411, "c": 14.338}, "sites": [["Gd", "3a", 0, 0, 0], ["Ga", "3b", 0, 0, 0.5], ["F", "18f", 0.0315, 0.4042, 0.2432]], "relaxed_in": "r²SCAN", "starting_structure": "a calculated one, made by putting other elements into a structure from the Materials Project or the Crystallography Open Database and relaxing it with the learned potential PET-OMat"}, "ground_state": {"method": "r²SCAN", "program": "dft", "energy_above_hull_meV_per_atom": 56, "magnetic_order": "ferromagnetic", "kind_of_order_is_decided_in_this_method": false}, "notes_on_the_results": {"notes": ["By Löwdin's projections, Ga's p orbital along the axis of Vzz holds 0.36 electrons, and the two across it 0.36 each on average. These counts move charge from anions to cations, so they compare only between sites with like neighbours, and to about 0.03 electron. In our tests an imbalance of under 0.2 electron followed the gradient poorly.", "The remaining notes are on the crystal's structure and ground state.", "The magnetic order is undecided, since the lowest states are too close to rank with confidence.", "The gap depends on the order: in r²SCAN and on the same k-points, another state, with opposed spins and no net moment, has a gap that is 0.06 eV wider."]}, "run_times": {"this_property": ["r²SCAN single point with electric field gradients (8 atoms, 392 k-points, spin-polarised): 75 s on 4 vCPUs (Intel Xeon).", "r²SCAN single point (8 atoms, 392 k-points, spin-polarised): 80 s on 4 vCPUs (Intel Xeon).", "Together these used 10 vCPU-minutes."]}}